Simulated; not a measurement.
{"formula": "CdAlRhS4", "space_group": "P4_122", "property": "relaxed structure and formation energy", "method": {"name": "r²SCAN", "program": "dft", "known_error": "On compounds other than oxides and halides in our tests, it missed measured formation enthalpies by 0.06 eV per atom and volumes by 1.6% on average. Its competing phases and elements may have used any of our builds. Put on one zero, their energies agreed within 0.13 meV per atom in nine of ten, but about one magnetic run in fifty ended in another state."}, "notes": ["A learned potential took the relaxation's first steps, and DFT finished it. No distortion of lower symmetry was looked for, except any that an order of spins or orbitals brings, so the crystal may be unstable against one.", "The hull is built from a list of measured and predicted phases of these elements, in the same method. Most of those were relaxed by a learned potential and then loosely by DFT, which in a few left the potential's cell as it was.", "In our tests the cohesive energies of 22 transition metals missed by 0.4 eV per atom on average, and a compound carries its elements' errors in proportion.", "A label such as S1 counts that element's sites, in the structure's order.", "The formation energy is relative to hcp Cd, fcc Al, fcc Rh and orthorhombic S₈.", "Our list of phases has no other structure of this formula, so none was compared.", "The gap in r²SCAN is typically 20 to 30% too narrow, by our tests."], "values": {"formation_energy_eV_per_atom": -0.935, "energy_above_hull_meV_per_atom": 0, "cohesive_energy_eV_per_atom": 4.07, "band_gap_eV": 1.82, "gap_is_direct": false, "least_direct_gap_eV": 2.01, "density_g_per_cm3": 4.6, "volume_Å3_per_atom": 19.12, "magnetic_order": "none", "dimensions_of_bonding": 3, "is_polar": false, "nearest_neighbours_Å": {"Rh–S": 2.39, "Al–S": 2.42, "Cd–S": 2.49}, "neighbours": {"Cd": "4 S (2 at 2.49 and 2 at 2.50 Å) [CdS₄ tetrahedron]", "Al": "6 S (4 at 2.42 and 2 at 2.43 Å) [AlS₆ octahedron, angles 81 to 99°]", "Rh": "6 S at 2.39 Å [RhS₆ octahedron, angles 80 to 99°]", "S1": "1 Rh at 2.39 Å, 2 Al at 2.42 and 2.43 Å and 1 Cd at 2.50 Å", "S2": "2 Rh at 2.39 Å, 1 Al at 2.42 Å and 1 Cd at 2.49 Å"}, "shortest_distances_of_other_pairs_Å": {"Al–Al": 3.59, "Al–Rh": 3.62, "Rh–Rh": 3.64}, "lowest_mixture_of_other_formulas": [{"formula": "CdAl2S4", "space_group": "I-4", "share_of_atoms": 0.5, "formation_energy_eV_per_atom": -1.161, "structure_is_from": "the Materials Project"}, {"formula": "CdRh2S4", "space_group": "Fd-3m", "share_of_atoms": 0.5, "formation_energy_eV_per_atom": -0.685, "structure_is_from": "our own calculations"}], "energy_above_that_mixture_meV_per_atom": -12}, "structure": {"cell": {"a": 7.233, "c": 10.233}, "sites": [["Cd", "4c", 0.2576, 0.2576, 0.375], ["Al", "4a", 0, 0.2456, 0], ["Rh", "4b", 0.5, 0.2472, 0], ["S", "8d", 0.0277, 0.2529, 0.7632], ["S", "8d", 0.2521, 0.4635, 0.9818]], "relaxed_in": "r²SCAN", "before_relaxation": {"source": "a calculated one from the Open Quantum Materials Database", "space_group": "P4_122", "cell": {"a": 7.269, "c": 10.27}, "sites": [["Cd", "4c", 0.2589, 0.2589, 0.375], ["Al", "4a", 0, 0.244, 0], ["Rh", "4b", 0.5, 0.2457, 0], ["S", "8d", 0.0275, 0.2527, 0.7634], ["S", "8d", 0.2517, 0.4609, 0.9816]]}}, "notes_on_the_results": {"notes": ["Through its 4 S, Cd shares corners with 6 Al and 6 Rh. Through its 6 S, Al shares edges with 2 Al and 4 Rh, and corners with 6 Cd. Through its 6 S, Rh shares edges with 4 Al and 2 Rh, and corners with 6 Cd.", "No moments survive from a start with parallel spins.", "The band gap is indirect, from X to a point near k = (0.5, 0.5, 0.36). The least direct gap lies at a point near k = (0.5, 0.5, 0.39). Here k is in the reciprocal axes of the conventional cell."]}, "run_times": {"relaxation_and_ground_state": ["The learned potential PET-MAD, first guess at the structure, which DFT may not use (28 atoms): 11 s on 4 vCPUs (Intel Xeon).", "r²SCAN single point, 2 runs (28 atoms): 27 s (72 k-points) and 66 s (36 k-points, spin-polarised) on 4 vCPUs (Intel Xeon).", "r²SCAN relaxation (28 atoms, 36 k-points, 5 steps): 16 s on 16 vCPUs (Intel Xeon).", "r²SCAN single point with band energies, 2 runs (28 atoms, 36 k-points): 14 s (bands at 14 k-points) and 28 s (bands at 30 k-points) on 16 vCPUs (Intel Xeon).", "r²SCAN single point with band energies (28 atoms, 36 k-points, bands at 6 k-points): 43 s on 4 vCPUs (Intel Xeon).", "Together these used 25 vCPU-minutes."]}}